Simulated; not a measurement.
{"material": "amorphous SiO₂/largely crystalline HfO₂ with an oxide layer of 75% Sc and 25% Zr", "family": "dipole layers between amorphous silica and largely crystalline hafnia", "design": {"dopant": "Sc", "codopant": "Zr", "share": 25}, "added_cations_1e14_per_cm2": {"Sc": 5.44, "Zr": 1.81}, "method": "Learned potentials made this structure. NEP89 quenched the two films, and PET-MAD relaxed them, and then, with every mass set to 25 u, melted the middle of the stack at 5000 K, held it at 3200 K for 4.5 ps, cooled it to 1400 K in 9 ps and then to 100 K, and relaxed it. r²SCAN at 500 eV (PAW, Γ point, dipole correction) then relaxed it for up to 12 steps, towards 0.12 eV/Å. Atoms tagged 0 stayed where the potentials put them, and those tagged 2 moved as one body. The undoped stacks' and crystalline oxides' values were calculated beforehand in the DFT code, with the same PAW files. A threshold shift is the vacuum step of a blank, which is the same stack with a layer of HfO₂, less this stack's.", "check_against_measurements": "This method missed its check: for six elements, differences between mean shifts were 0.32 V off, where 0.25 was allowed and predicting no change gives 0.44. That supports a large change's direction, and not its size. The other quantities are unchecked. Measured with Sc alone, in other stacks: −0.05 V for a whole film of its oxide, with fixed charge taken out (Adachi et al., ECS Transactions 11(4), 157, 2007). No measured shift was compared for Zr.", "limits": "There is no silicon channel, gate metal or fixed charge, and the layer was put at the interface by hand. The potentials have no explicit long-range electrostatics. PET-MAD's energies favour large dipoles more than r²SCAN's do, so it probably exaggerates differences between layers. The slab's free faces can set its gap. The melt's height is fixed by an assumed volume for each oxide, which the added thickness mostly repeats.", "note": "This is one small glass. Its step scatters from glass to glass by 0.6 to 1.2 V, depending on the layer, so only the mean of many is a prediction. A state's shares are as the DFT code divides it among the atoms, and another division would give other shares.", "zero_of_the_shifts": "The blank only adds HfO₂ to HfO₂, which should shift nothing, yet its vacuum step lies 0.26 ± 0.05 V from that of the stack with no layer, for an unknown cause. So the zero of these shifts is unsure by about that much, and those from the blank were mostly more negative than the measured ones. This layer's mean shift is negative from the blank and positive from the stack with no layer, so the calculation doesn't show which way it moves a threshold.", "threshold_shift_of_all_cells_V": {"mean": -0.124, "standard_error": 0.065, "cells": 127, "mean_from_the_stack_with_no_layer": 0.14}, "r2SCAN": {"vacuum_step_hafnia_less_silica_eV": -0.613, "slab_gap_eV": 4.299, "highest_filled_state_shares": {"Si": 0.0, "O": 0.94, "Hf": 0.02, "Sc": 0.03, "Zr": 0.0}, "lowest_empty_state_shares": {"Si": 0.0, "O": 0.4, "Hf": 0.59, "Sc": 0.02, "Zr": 0.0}, "threshold_shift_V": -1.408, "largest_force_left_eV_per_angstrom": 0.102, "dopants": {"Sc": {"effective_coordination_number": 4.79, "oxygen_bond_angstrom": 2.086, "share_of_its_oxygens_on_Si": 0.05, "share_of_its_oxygens_on_Hf": 0.91}, "Zr": {"effective_coordination_number": 4.34, "oxygen_bond_angstrom": 2.019, "share_of_its_oxygens_on_Si": 0.11, "share_of_its_oxygens_on_Hf": 0.78}}, "Si_O_Si_bridges": 46, "oxygens_on_one_Si": 4, "O_O_bonds": 0}, "structure_from_the_learned_potentials": {"cell_angstrom": [10.5, 10.5, 29.0], "elements": "Si O O Si O O Si O O O O O O O O O O O Si Si O Si O O O O Si Si O O Si O O Si Si O Si O Si Si O O O O Si Si O O O O O O O Si Si O O O Si Si Si O O Si O O O Si O O O Si O Hf Hf O Hf O O O Hf O O Hf O O O O O O Hf Hf Hf O O O O Hf O Hf Hf O O Hf Hf O O Hf O Hf Hf O Hf O Hf O Hf O O O O O Hf O O Hf O O O Hf O O O O O O O O O O O Hf O Hf O O O Sc Sc Sc O O O O Sc O O O Sc O O Zr O Sc Zr", "tags": "110110010111001001101111011001000100010100000111100100100011011010001010111222122112212221121211222211121221122221121111221122121121211221221112111111111111111111111", "positions_angstrom": [[4.228, 9.806, 11.571], [3.508, 6.871, 9.729], [6.627, 9.704, 5.484], [9.523, 1.749, 12.11], [7.445, 6.409, 12.434], [6.718, 4.893, 7.678], [4.509, 2.993, 8.391], [5.889, 2.911, 9.234], [7.6, 8.615, 7.775], [2.218, 4.957, 15.024], [5.193, 5.824, 11.383], [6.984, 9.758, 10.235], [5.556, 5.339, 5.34], [1.045, 4.351, 6.001], [4.104, 9.874, 9.977], [8.348, 3.036, 8.341], [1.243, 9.675, 5.615], [7.417, 4.728, 10.293], [1.088, 5.951, 11.255], [0.204, 8.68, 6.391], [4.199, 8.238, 11.952], [7.121, 10.161, 11.814], [2.872, 0.108, 12.144], [0.108, 5.944, 12.506], [4.457, 6.346, 7.46], [9.402, 2.589, 13.452], [3.894, 6.774, 11.293], [7.862, 9.688, 6.56], [9.864, 2.401, 6.304], [1.14, 4.517, 10.496], [4.021, 10.445, 8.5], [7.293, 3.114, 5.892], [2.915, 6.08, 5.367], [0.777, 3.038, 9.971], [3.371, 5.82, 8.523], [4.822, 3.277, 6.811], [7.117, 3.914, 8.921], [8.16, 0.888, 11.898], [1.555, 5.878, 6.257], [6.773, 6.036, 11.024], [3.652, 4.265, 8.94], [3.831, 10.454, 5.38], [1.917, 5.953, 7.838], [3.85, 1.557, 8.59], [6.113, 4.17, 6.339], [1.503, 0.463, 11.238], [6.911, 7.207, 9.91], [8.734, 7.193, 14.568], [5.543, 0.019, 12.187], [1.891, 1.73, 6.233], [5.171, 9.845, 7.519], [1.81, 1.846, 10.455], [8.015, 0.734, 7.049], [0.844, 2.901, 6.737], [7.479, 7.542, 13.621], [9.223, 9.119, 5.882], [2.683, 10.059, 7.665], [0.941, 3.118, 8.351], [0.25, 8.539, 9.575], [7.664, 8.538, 9.403], [2.395, 0.167, 6.178], [1.379, 2.296, 15.132], [7.59, 8.98, 12.817], [8.362, 2.306, 6.87], [1.096, 9.716, 10.325], [4.749, 7.971, 5.461], [0.517, 7.113, 5.999], [4.431, 6.442, 5.846], [9.187, 8.567, 9.952], [0.293, 8.938, 7.998], [9.887, 2.561, 10.72], [5.069, 9.499, 5.92], [6.2, 7.584, 14.644], [6.914, 2.053, 19.691], [9.032, 8.907, 19.303], [3.672, 9.087, 21.84], [4.79, 7.339, 22.129], [6.155, 0.336, 23.601], [3.667, 9.083, 18.733], [3.671, 5.592, 21.841], [4.788, 0.338, 22.126], [4.087, 0.612, 15.222], [2.125, 7.26, 19.7], [7.453, 9.081, 23.23], [3.672, 2.09, 21.839], [2.2, 0.869, 19.463], [8.923, 5.585, 21.841], [6.199, 2.082, 21.643], [8.598, 0.332, 23.652], [0.79, 9.298, 18.052], [1.869, 9.338, 19.68], [2.205, 9.086, 23.234], [0.914, 5.579, 19.435], [3.348, 3.84, 23.653], [0.278, 2.88, 17.46], [6.131, 9.383, 17.431], [8.597, 3.83, 23.651], [4.787, 3.841, 22.127], [8.602, 7.334, 23.658], [7.45, 2.081, 23.227], [5.281, 2.143, 16.035], [6.011, 1.878, 17.926], [9.561, 0.483, 15.981], [2.202, 2.088, 23.229], [3.576, 6.998, 18.231], [0.906, 3.838, 23.603], [8.924, 9.081, 21.84], [0.437, 2.072, 19.403], [4.946, 7.255, 19.955], [10.042, 7.333, 22.132], [10.038, 3.833, 22.128], [0.953, 9.077, 21.65], [7.453, 5.582, 23.23], [10.253, 0.084, 20.035], [5.731, 9.21, 19.36], [3.354, 7.34, 23.66], [9.841, 2.496, 15.405], [10.107, 7.407, 20.059], [3.578, 2.588, 17.173], [5.369, 3.997, 15.406], [6.201, 9.08, 21.646], [6.16, 7.334, 23.603], [6.459, 5.811, 19.395], [6.563, 0.589, 15.533], [6.156, 3.836, 23.601], [2.202, 5.589, 23.233], [9.91, 5.664, 18.085], [0.949, 2.082, 21.645], [8.913, 8.543, 17.281], [0.205, 9.307, 16.197], [6.2, 5.584, 21.645], [2.09, 3.483, 19.391], [0.95, 5.582, 21.647], [10.18, 3.886, 20.03], [5.007, 5.571, 18.033], [3.348, 0.34, 23.651], [8.922, 2.081, 21.837], [5.01, 0.576, 20.026], [0.911, 7.333, 23.608], [0.907, 0.338, 23.602], [7.382, 7.653, 19.427], [9.02, 6.621, 16.549], [4.263, 7.519, 16.4], [10.038, 0.332, 22.128], [0.428, 7.314, 15.851], [7.455, 4.054, 19.474], [2.175, 5.555, 17.811], [2.366, 0.802, 14.324], [2.029, 3.792, 16.645], [5.582, 5.848, 16.055], [2.56, 6.184, 11.982], [9.883, 4.724, 15.515], [7.518, 10.384, 19.384], [4.998, 3.561, 20.039], [8.854, 3.842, 18.001], [8.79, 1.95, 18.85], [0.359, 0.756, 12.352], [0.785, 7.123, 10.153], [7.757, 0.649, 17.073], [8.133, 2.698, 16.437], [1.56, 9.702, 14.89], [0.654, 5.851, 14.459], [7.362, 5.71, 17.176], [5.285, 9.277, 15.708], [3.7, 2.291, 19.181]]}, "structure_after_r2SCAN": {"cell_angstrom": [10.5, 10.5, 29.0], "elements": "Si O O Si O O Si O O O O O O O O O O O Si Si O Si O O O O Si Si O O Si O O Si Si O Si O Si Si O O O O Si Si O O O O O O O Si Si O O O Si Si Si O O Si O O O Si O O O Si O Hf Hf O Hf O O O Hf O O Hf O O O O O O Hf Hf Hf O O O O Hf O Hf Hf O O Hf Hf O O Hf O Hf Hf O Hf O Hf O Hf O O O O O Hf O O Hf O O O Hf O O O O O O O O O O O Hf O Hf O O O Sc Sc Sc O O O O Sc O O O Sc O O Zr O Sc Zr", "tags": "110110010111001001101111011001000100010100000111100100100011011010001010111222122112212221121211222211121221122221121111221122121121211221221112111111111111111111111", "positions_angstrom": [[4.179, 9.818, 11.554], [3.515, 6.871, 9.725], [6.627, 9.704, 5.484], [9.467, 1.81, 12.029], [7.439, 6.46, 12.385], [6.718, 4.893, 7.678], [4.509, 2.993, 8.391], [5.891, 2.911, 9.227], [7.6, 8.615, 7.775], [2.141, 5.026, 14.91], [5.166, 5.822, 11.397], [6.959, 9.816, 10.139], [5.556, 5.339, 5.34], [1.045, 4.351, 6.001], [4.054, 9.839, 9.958], [8.348, 3.036, 8.341], [1.243, 9.675, 5.615], [7.401, 4.751, 10.28], [1.066, 5.963, 11.22], [0.204, 8.68, 6.391], [4.18, 8.253, 11.95], [7.073, 10.242, 11.713], [2.818, 0.107, 12.114], [0.029, 5.994, 12.411], [4.457, 6.346, 7.46], [9.328, 2.696, 13.326], [3.874, 6.784, 11.297], [7.862, 9.688, 6.56], [9.864, 2.401, 6.304], [1.179, 4.517, 10.49], [4.021, 10.445, 8.5], [7.293, 3.114, 5.892], [2.915, 6.08, 5.367], [0.792, 3.049, 9.962], [3.371, 5.82, 8.523], [4.822, 3.277, 6.811], [7.117, 3.914, 8.921], [8.092, 0.982, 11.782], [1.555, 5.878, 6.257], [6.738, 6.054, 11.006], [3.652, 4.265, 8.94], [3.831, 10.454, 5.38], [1.917, 5.953, 7.838], [3.85, 1.557, 8.59], [6.113, 4.17, 6.339], [1.447, 0.466, 11.224], [6.832, 7.234, 9.894], [8.725, 7.376, 14.447], [5.498, 0.068, 12.107], [1.891, 1.73, 6.233], [5.171, 9.845, 7.519], [1.8, 1.84, 10.446], [8.015, 0.734, 7.049], [0.844, 2.901, 6.737], [7.454, 7.648, 13.511], [9.223, 9.119, 5.882], [2.683, 10.059, 7.665], [0.941, 3.118, 8.351], [0.215, 8.529, 9.57], [7.631, 8.541, 9.396], [2.395, 0.167, 6.178], [1.304, 2.408, 15.002], [7.578, 9.055, 12.672], [8.362, 2.306, 6.87], [1.042, 9.711, 10.328], [4.749, 7.971, 5.461], [0.517, 7.113, 5.999], [4.431, 6.442, 5.846], [9.152, 8.527, 9.947], [0.293, 8.938, 7.998], [9.873, 2.598, 10.643], [5.069, 9.499, 5.92], [6.155, 7.695, 14.493], [6.858, 2.129, 19.502], [8.94, 9.017, 19.164], [3.595, 9.184, 21.635], [4.713, 7.436, 21.924], [6.078, 0.433, 23.396], [3.606, 9.185, 18.531], [3.594, 5.69, 21.635], [4.71, 0.435, 21.921], [4.087, 0.733, 15.067], [2.064, 7.366, 19.527], [7.376, 9.178, 23.024], [3.595, 2.187, 21.633], [2.131, 0.965, 19.265], [8.846, 5.682, 21.636], [6.122, 2.179, 21.438], [8.52, 0.429, 23.446], [0.763, 9.397, 17.866], [1.819, 9.436, 19.498], [2.128, 9.183, 23.028], [0.823, 5.711, 19.24], [3.271, 3.937, 23.448], [0.17, 2.982, 17.269], [6.09, 9.498, 17.248], [8.52, 3.927, 23.445], [4.71, 3.938, 21.921], [8.525, 7.431, 23.452], [7.373, 2.178, 23.022], [5.321, 2.27, 15.844], [5.968, 1.931, 17.741], [9.509, 0.586, 15.808], [2.125, 2.185, 23.023], [3.484, 7.102, 18.021], [0.829, 3.936, 23.397], [8.847, 9.178, 21.635], [0.365, 2.166, 19.202], [4.862, 7.347, 19.746], [9.964, 7.43, 21.927], [9.96, 3.93, 21.922], [0.876, 9.174, 21.444], [7.376, 5.68, 23.024], [10.178, 0.181, 19.835], [5.649, 9.3, 19.166], [3.277, 7.438, 23.454], [9.766, 2.594, 15.284], [10.042, 7.51, 19.858], [3.58, 2.688, 16.956], [5.369, 4.118, 15.194], [6.124, 9.177, 21.44], [6.083, 7.431, 23.398], [6.358, 5.904, 19.177], [6.548, 0.661, 15.326], [6.079, 3.934, 23.396], [2.125, 5.686, 23.027], [9.798, 5.777, 17.922], [0.872, 2.179, 21.44], [8.846, 8.697, 17.135], [0.164, 9.412, 16.035], [6.123, 5.681, 21.439], [2.02, 3.552, 19.074], [0.873, 5.679, 21.442], [10.117, 3.985, 19.826], [4.897, 5.666, 17.819], [3.271, 0.437, 23.446], [8.845, 2.178, 21.632], [4.936, 0.668, 19.826], [0.834, 7.43, 23.403], [0.83, 0.435, 23.397], [7.298, 7.75, 19.24], [8.925, 6.766, 16.422], [4.181, 7.648, 16.205], [9.961, 0.43, 21.922], [0.37, 7.414, 15.741], [7.353, 4.146, 19.261], [2.06, 5.691, 17.621], [2.344, 0.942, 14.246], [1.977, 3.857, 16.545], [5.493, 5.965, 15.853], [2.521, 6.224, 11.968], [9.765, 4.834, 15.389], [7.437, 10.485, 19.224], [4.895, 3.66, 19.832], [8.768, 3.947, 17.821], [8.725, 2.042, 18.66], [0.277, 0.79, 12.299], [0.786, 7.112, 10.087], [7.702, 0.672, 16.893], [8.017, 2.786, 16.259], [1.574, 9.822, 14.804], [0.579, 5.933, 14.378], [7.258, 5.854, 16.997], [5.207, 9.4, 15.54], [3.658, 2.35, 18.958]]}, "run_times": ["melt and quench of 2 cells with the learned potential PET-MAD, 64 runs (165 atoms): 1,986 to 4,777 s each on 4 vCPUs (AMD EPYC, Intel Xeon).", "r²SCAN relaxation, 128 runs (165 atoms): 116 to 967 s each on 16 vCPUs (AMD EPYC, Intel Xeon).", "HSE06 single point, 4 runs (165 atoms): 430 to 681 s each on 16 vCPUs (AMD EPYC)."]}